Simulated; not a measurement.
{"formula": "Rb2MoS4", "space_group": "Pnma", "property": "lattice thermal conductivity", "of": {"temperature_K": 300}, "method": {"name": "the phonons' Boltzmann equation with three-phonon, four-phonon and isotope scattering, and wave-like tunnelling between branches, on forces from r²SCAN+rVV10", "program": "The DFT code, phono3py 4.13 and FourPhonon 1.3, with our own scripts for the force constants", "known_error": "In our test of r²SCAN near 300 K on 7 crystals with such strongly damped phonons, it was typically a factor of 1.4 from the measured value, and mostly too low."}, "notes": ["The conductivity is a mean over directions, for the perfect lattice as it is at 0 K, whether or not that survives to this temperature.", "The force constants were fitted to the forces in 50 randomly displaced supercells, with Born charges found by perturbation theory with r²SCAN.", "The strongest bonds set the cubic forces' share, which says little of a loosely held atom.", "The carriers' medians are weighted by the heat that each mode carries, and that of the free path needn't be the product of the other two. These medians follow whichever modes still carry the heat, so more scattering can raise them.", "Branches are counted from the lowest at each wavevector.", "The phonons' mesh has 225 wavevectors, and a listed mode's share of the heat is that of all its equivalent wavevectors together. The modes nearest Γ also stand for the longer waves that the mesh misses, so their shares, and those of the lowest frequencies, depend on the mesh. The four-phonon rates are sampled at random, so the lifetime and share of a mode that is scattered mostly that way can be far off.", "Tunnelling between branches is in the conductivity, and is left out of the shares of the heat and of the medians.", "An element's sites are numbered in the order in which the structure lists them.", "Wavevectors q are in the reciprocal axes of the conventional cell.", "The remaining notes are on the crystal's structure and ground state.", "The gap in r²SCAN+rVV10 is typically 20 to 30% too narrow, by our tests."], "caution": "Some of these results are doubtful; see the notes after them.", "values": {"conductivity_W_per_m_K": 0.44, "conductivity_by_axis_W_per_m_K": {"a": 0.44, "b": 0.54, "c": 0.36}, "isotopically_pure_conductivity_W_per_m_K": 0.45, "conductivity_in_100_nm_grains_W_per_m_K": 0.41, "conductivity_by_axis_within_one_100_nm_grain_W_per_m_K": {"a": 0.4, "b": 0.5, "c": 0.33}, "frequency_below_which_heat_is_carried_in_100_nm_grains_cm-1": {"50%": 30, "90%": 65}, "percent_of_heat_by_the_lowest_three_branches_in_100_nm_grains": 63, "lattice_thermal_diffusivity_mm2_per_s": 0.35, "isochoric_heat_capacity_MJ_per_m3_K": 1.28, "heat_carriers": {"median_free_path_nm": 7.4, "median_speed_km_per_s": 1.7, "median_lifetime_ps": 4.2, "percent_of_heat_capacity_that_carries_half_the_heat": 0.83}, "frequency_below_which_heat_is_carried_cm-1": {"50%": 28, "90%": 62}, "percent_of_heat_by_frequency_cm-1": {"0 to 10": 7, "10 to 20": 22, "20 to 30": 26, "30 to 40": 21, "40 to 50": 10, "50 to 60": 4, "60 to 70": 4, "70 to 80": 2, "80 to 90": 1, "over 90": 5}, "percent_of_heat_by_branch": {"1": 22, "2": 22, "3": 22, "4": 3, "5": 3, "6": 4, "7 to 84": 23}, "modes_that_carry_the_most_heat": [{"branch": 3, "at": "q = (1/5, 1/9, 1/5)", "equivalent_wavevectors": 8, "frequency_cm-1": 31, "speed_km_per_s": 2.7, "lifetime_ps": 5.2, "percent_of_heat": 3.3}, {"branch": 3, "at": "q = (1/5, 0, 1/5)", "equivalent_wavevectors": 4, "frequency_cm-1": 28, "speed_km_per_s": 2.9, "lifetime_ps": 7.0, "percent_of_heat": 3.0}, {"branch": 3, "at": "q = (1/5, 1/9, 0)", "equivalent_wavevectors": 4, "frequency_cm-1": 27, "speed_km_per_s": 3.0, "lifetime_ps": 6.5, "percent_of_heat": 3.0}, {"branch": 3, "at": "q = (0, 0, 1/5)", "equivalent_wavevectors": 2, "frequency_cm-1": 18, "speed_km_per_s": 3.2, "lifetime_ps": 9.8, "percent_of_heat": 2.4}, {"branch": 2, "at": "q = (0, 1/9, 0)", "equivalent_wavevectors": 2, "frequency_cm-1": 9, "speed_km_per_s": 1.7, "lifetime_ps": 32, "percent_of_heat": 2.1}, {"branch": 2, "at": "q = (1/5, 1/9, 1/5)", "equivalent_wavevectors": 8, "frequency_cm-1": 20, "speed_km_per_s": 1.9, "lifetime_ps": 6.6, "percent_of_heat": 2.1}, {"branch": 3, "at": "q = (0, 1/9, 0)", "equivalent_wavevectors": 2, "frequency_cm-1": 18, "speed_km_per_s": 3.2, "lifetime_ps": 8.4, "percent_of_heat": 2.1}, {"branch": 2, "at": "q = (0, 0, 1/5)", "equivalent_wavevectors": 2, "frequency_cm-1": 10, "speed_km_per_s": 1.7, "lifetime_ps": 28, "percent_of_heat": 2.1}], "heat_capacity_weighted_anharmonic_linewidth_percent_of_frequency": 6.0, "that_linewidth_without_four_phonon_scattering_percent": 2.8, "cubic_forces_at_classical_thermal_displacements_percent_of_harmonic": 18, "four_phonon_percent_of_heat_carrying_phonons_scattering": 23, "tunnelling_percent_of_conductivity": 33}, "structure": {"cell": {"a": 9.619, "b": 6.964, "c": 12.34}, "sites": [["Rb", "4c", 0.0413, 0.25, 0.1654], ["Rb", "4c", 0.3404, 0.25, 0.8909], ["Mo", "4c", 0.2513, 0.25, 0.5733], ["S", "4c", 0.2128, 0.25, 0.3988], ["S", "4c", 0.4757, 0.25, 0.6084], ["S", "8d", 0.1544, 0.5032, 0.6446]], "relaxed_in": "r²SCAN+rVV10", "starting_structure": "a measured one from the Crystallography Open Database"}, "ground_state": {"method": "r²SCAN+rVV10", "program": "dft", "energy_above_hull_meV_per_atom": 0, "magnetic_order": "none"}, "notes_on_the_results": {"notes": ["The conductivity would be 31% higher without four-phonon scattering, and unchanged in the relaxation-time approximation.", "Our own correction for the longest sound waves, which phono3py's mesh samples poorly, gives 10% of the conductivity.", "The grains' walls are taken to scatter every phonon. The conductivity in grains includes 0.15 W/(m K) of tunnelling, which was calculated again with the walls' scattering added to the modes' widths. The values by axis within one grain include tunnelling.", "Tunnelling isn't calculated again for the mean values without four-phonon scattering and with one isotope of each element, but is held at 0.15 W/(m K).", "By the fitted force constants, the lowest optical mode at Γ is 27 cm⁻¹, with 47% of its kinetic energy on Rb (37% on Rb2 and 11% on Rb1), 38% on S (27% on S3) and 15% on Mo; and the lowest mode of the waves that double the cell, at q = (0, 0, 1/2), is 18 cm⁻¹, moving the atoms mostly along b, with 39% of its kinetic energy on Rb (21% on Rb1 and 18% on Rb2), 35% on S (20% on S3) and 26% on Mo. Under 40 cm⁻¹ the fit can be off by tens of cm⁻¹, and can hide a weak instability. A mode can be low because its atoms are heavy, so these shares needn't show which atom is held most loosely.", "At 300 K its phonons are strongly damped. Heat then also shifts their frequencies, which is left out, and can change the value by a third or more.", "A separate calculation of its harmonic spectrum, by frozen waves, found no imaginary mode at its own wavevectors."]}, "run_times": {"this_property": ["Drawing of randomly displaced supercells: 2 s on 4 vCPUs (AMD EPYC).", "r²SCAN+rVV10 single point, 54 runs: from 12 s (112 atoms, 1 k-point) to 74 s (140 atoms, 2×2×2 k-mesh) on 16 vCPUs, summing to 21 min.", "r²SCAN DFPT permittivity and Born charges with their ground state (28 atoms, 24 k-points, further k-points of its own for the field's response): 2.2 min on 4 vCPUs (AMD EPYC 9R45).", "phono3py and FourPhonon, phonon Boltzmann transport with three-phonon scattering and randomly sampled four-phonon processes, after a fit of force constants to given forces (28 atoms, 225 three-phonon q-points): 7.8 min on 16 vCPUs (AMD EPYC).", "Together these used 8.0 vCPU-hours."]}}